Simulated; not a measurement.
{"material": "Y₅Ge₃ on c-BN(110)", "family": "contacts to nitride semiconductors", "design": {"semiconductor": "c-BN", "face": "(110)", "contact": "Y5Ge3"}, "name": "Y₅Ge₃ on c-BN(110)", "semiconductor": "c-BN", "semiconductor_face": "(110)", "contact": "Y5Ge3", "contact_structure": "Mn₅Si₃ type", "contact_space_group": "P6_3/mcm", "spin": "none, so any magnetic order is left out", "terminating_element": null, "segregated_element": null, "method": "Periodic cells of alternating semiconductor and contact, each with two interfaces and its own orientation of the contact, which takes the strain. The learned potential PET-MAD chose each cell's endings and arrangement. Our DFT code then relaxed all but the semiconductor's middle in r²SCAN (PAW, 480 eV). A barrier joins r²SCAN's Fermi level to the bulk's HSE06 band edges through the electrostatic potential in that middle, with spin–orbit coupling in the valence edge. It and the interface energy are means of the cell's two interfaces. The interface energy is against the bulk semiconductor and the strained contact, whose strain energy is the learned potential's, at the chemical potentials given, which are in the middle of any range that is left free, and against the pure element for any added atoms. That with no reservoir has each cell at the potentials that favour it least, of those that the two crystals allow. A relaxation has settled once its forces are under 0.12 eV/Å and the next step promises under 0.03 eV, or once they are under 0.35 eV/Å and two steps have gained under 0.03 eV.", "check_against_measurements": {"summary": "This method failed its comparison with measurements on such contacts. Against published electron barriers of 13 contacts on GaN and AlN, it was 1.16 eV off (root mean square), though studies of n-type and p-type layers differ by more than that among themselves. Within one study, the difference between two contacts was 1.00 eV off, which is worse than the 0.42 eV of predicting none. AlGaN₂, BN, most compounds and interface energies are unchecked. That comparison came before the search was made to favour stoichiometric faces, and a rerun of most of its cases was still worse than predicting none. The calculated gaps of GaN and AlN are 3.15 and 5.61 eV, against a measured 3.43 (Liu et al., MRS Proceedings) and 6.02 (Physical Review B 82, 075208, 2010). So these values are this method's, and aren't known to be a real contact's.", "properties": {}}, "notes": ["with one cell, the barrier is that of the arrangement found, and another search could give a different one", "every interface is clean and at 0 K; the search lets the outer 3 to 4 Å of each crystal mix, which for a reactive metal can take up most or all of the contact, as that may be only 11 Å thick", "the search is short and can miss the lowest arrangement, and the barriers have no image lowering or band bending", "the k-mesh is shifted to leave out the zone's centre, so states at a band's very edge aren't sampled; a negative barrier means that the Fermi level lies in the band, and its size is rough", "VASP supplied the band edges' small steps from the k-mesh to the true extrema, and the spin–orbit shift", "in choosing the cells, any more or less N than a stoichiometric face has was priced at whichever end of the semiconductor's range of chemical potentials favours it least"], "electron_barrier_eV": 2.52, "hole_barrier_eV": 3.26, "hse06_band_gap_eV": 5.78, "interface_energy_J_per_m2": 2.41, "interface_energy_with_no_reservoir_J_per_m2": 2.94, "values_are": "means over the cells", "cells_without_a_result": 0, "barrier_standard_error_eV": 0.27, "barrier_standard_error_is": "from the 0.27 eV by which such a contact's cells usually scatter", "chemical_potentials_against_the_elements_eV": {"B": -1.32, "N": -1.32, "Y": -0.76, "Ge": -1.27}, "cells": [{"contact_face": "(10-10)", "contact_strains_percent": [4.2, -2.8], "area_angstrom2": 55.4, "formula": "B89Ge10N91Y18", "electron_barrier_eV": 2.52, "hole_barrier_eV": 3.26, "interface_energy_J_per_m2": 2.41, "rough_electron_barriers_at_the_semiconductors_upper_and_lower_faces_from_the_field_in_its_middle_eV": [2.67, 2.38], "k_mesh": [4, 4, 1], "largest_force_eV_per_angstrom": 0.148, "relaxation_settled": true, "thickest_mixed_layer_angstrom": 0.0, "contact_atoms": 28, "contact_atoms_over_3.6_angstrom_from_the_semiconductors": 16, "structure_from_the_learned_potential": {"lattice_angstrom": [[5.11, 3.613, 0.0], [-5.11, 7.227, 0.0], [-0.738, 3.793, 32.983]], "species": ["Y", "Y", "Ge", "Ge", "Ge", "Ge", "Y", "Y", "Y", "Y", "N", "B", "N", "N", "N", "N", "N", "N", "B", "B", "B", "B", "B", "N", "N", "N", "N", "B", "B", "B", "N", "N", "B", "B", "B", "B", "N", "N", "N", "N", "N", "N", "B", "B", "B", "B", "B", "N", "N", "N", "N", "B", "N", "B", "N", "B", "B", "B", "B", "N", "N", "N", "N", "N", "N", "B", "B", "B", "B", "B", "B", "N", "N", "N", "N", "N", "N", "B", "B", "B", "B", "B", "B", "N", "N", "N", "N", "N", "N", "B", "B", "B", "B", "B", "B", "N", "N", "N", "N", "N", "N", "B", "B", "B", "B", "B", "B", "N", "N", "N", "N", "N", "N", "B", "B", "B", "B", "B", "B", "N", "N", "N", "N", "N", "N", "B", "B", "B", "B", "B", "B", "B", "N", "B", "N", "B", "N", "N", "B", "B", "N", "B", "N", "B", "B", "N", "B", "N", "N", "N", "N", "B", "N", "B", "B", "B", "B", "B", "N", "B", "B", "N", "N", "N", "B", "N", "N", "N", "B", "B", "B", "B", "N", "N", "N", "N", "N", "B", "B", "B", "B", "B", "B", "B", "N", "N", "N", "N", "N", "N", "Y", "Y", "Y", "Y", "Ge", "Ge", "Ge", "Ge", "Y", "Y", "Y", "Y", "Ge", "Ge", "Y", "Y", "Y", "Y"], "cartesian_positions_angstrom": [[0.7, 4.962, -13.648], [-1.725, 2.971, -13.59], [-2.059, 6.298, -13.238], [3.646, 3.542, -13.053], [1.127, 7.066, -11.642], [0.446, 2.816, -11.549], [-1.326, 8.282, -10.816], [-4.399, 7.328, -10.754], [-1.58, 4.86, -10.627], [2.412, 4.813, -10.511], [-2.492, 6.672, -9.853], [-2.543, 7.25, -8.447], [3.794, 4.414, -8.339], [1.29, 4.408, -8.323], [-1.265, 4.38, -8.323], [-1.235, 8.125, -8.312], [-3.879, 8.063, -8.306], [1.3, 8.05, -8.291], [0.011, 3.722, -8.07], [-0.012, 0.143, -8.046], [0.019, 7.414, -8.068], [-2.568, 3.745, -8.047], [2.547, 3.714, -8.018], [-2.546, 6.287, -7.08], [-0.004, 6.277, -7.074], [0.0, 2.648, -7.051], [2.547, 6.266, -7.04], [1.274, 1.752, -7.045], [-3.811, 5.414, -7.031], [-1.266, 8.998, -7.037], [0.0, 9.895, -7.029], [2.554, 2.637, -7.035], [-1.291, 5.413, -7.029], [1.271, 5.404, -7.006], [-1.289, 1.797, -7.008], [-2.552, 7.208, -5.758], [1.275, 4.495, -5.754], [-1.28, 4.502, -5.754], [-1.275, 8.115, -5.756], [1.276, 0.882, -5.755], [3.829, 4.497, -5.753], [1.277, 8.124, -5.743], [-0.003, 3.607, -5.704], [0.009, -0.016, -5.704], [0.0, 7.227, -5.707], [2.551, 3.595, -5.705], [-2.564, 3.623, -5.698], [-0.001, 2.704, -4.473], [-2.555, 6.32, -4.48], [0.001, 6.314, -4.472], [2.551, 2.704, -4.47], [1.278, 1.795, -4.464], [0.002, 9.931, -4.462], [-1.276, 9.027, -4.46], [2.557, 6.318, -4.474], [-1.283, 5.419, -4.456], [-1.274, 1.804, -4.451], [-3.828, 5.42, -4.454], [1.278, 5.415, -4.457], [1.278, 8.13, -3.194], [1.278, 0.903, -3.194], [3.832, 4.517, -3.194], [-1.278, 4.517, -3.194], [-1.278, 8.13, -3.194], [1.278, 4.517, -3.194], [-2.555, 7.227, -3.194], [2.555, 3.613, -3.194], [0.0, 3.613, -3.194], [0.0, 7.227, -3.194], [-5.11, 7.227, -3.194], [-2.555, 3.613, -3.194], [-2.555, 6.323, -1.916], [2.555, 2.71, -1.916], [0.0, 2.71, -1.916], [0.0, 6.323, -1.916], [0.0, 9.936, -1.916], [2.555, 6.323, -1.916], [-1.278, 9.033, -1.916], [-1.278, 1.807, -1.916], [1.278, 5.42, -1.916], [-3.832, 5.42, -1.916], [1.278, 1.807, -1.916], [-1.278, 5.42, -1.916], [-1.278, 8.13, -0.639], [3.832, 4.517, -0.639], [1.278, 4.517, -0.639], [1.278, 8.13, -0.639], [1.278, 0.903, -0.639], [-1.278, 4.517, -0.639], [-5.11, 7.227, -0.639], [0.0, 3.613, -0.639], [-2.555, 3.613, -0.639], [-2.555, 7.227, -0.639], [2.555, 3.613, -0.639], [0.0, 7.227, -0.639], [0.0, 9.936, 0.639], [0.0, 2.71, 0.639], [2.555, 6.323, 0.639], [-2.555, 6.323, 0.639], [2.555, 2.71, 0.639], [0.0, 6.323, 0.639], [1.278, 1.807, 0.639], [1.278, 5.42, 0.639], [-1.278, 5.42, 0.639], [-1.278, 9.033, 0.639], [-1.278, 1.807, 0.639], [-3.832, 5.42, 0.639], [1.278, 0.903, 1.916], [1.278, 4.517, 1.916], [-1.278, 4.517, 1.916], [-1.278, 8.13, 1.916], [3.832, 4.517, 1.916], [1.278, 8.13, 1.916], [2.555, 3.613, 1.916], [-2.555, 3.613, 1.916], [0.0, 7.227, 1.916], [-5.11, 7.227, 1.916], [0.0, 3.613, 1.916], [-2.555, 7.227, 1.916], [2.555, 2.71, 3.194], [2.555, 6.323, 3.194], [0.0, 6.323, 3.194], [0.0, 9.936, 3.194], [0.0, 2.71, 3.194], [-2.555, 6.323, 3.194], [-1.278, 1.807, 3.194], [-1.278, 5.42, 3.194], [-3.832, 5.42, 3.194], [1.278, 1.807, 3.194], [1.278, 5.42, 3.194], [-1.278, 9.033, 3.194], [0.005, 0.009, 4.449], [-1.274, 8.129, 4.465], [-2.553, 7.23, 4.449], [1.28, 0.908, 4.461], [0.0, 7.222, 4.46], [1.276, 8.125, 4.467], [3.836, 4.52, 4.461], [2.557, 3.622, 4.459], [-2.552, 3.612, 4.458], [-1.279, 4.516, 4.475], [0.001, 3.614, 4.465], [1.277, 4.518, 4.47], [1.28, 1.814, 5.714], [-1.273, 9.035, 5.72], [-2.548, 6.313, 5.741], [-3.837, 5.415, 5.725], [0.002, 9.943, 5.744], [2.556, 6.319, 5.743], [2.559, 2.712, 5.745], [0.005, 2.715, 5.743], [-1.267, 1.808, 5.726], [-0.0, 6.312, 5.762], [-1.27, 5.4, 5.755], [1.281, 5.404, 5.758], [-2.551, 7.226, 6.966], [0.007, 0.019, 6.974], [-2.547, 3.603, 6.994], [1.298, 0.894, 6.996], [-0.003, 7.208, 7.0], [2.558, 3.621, 7.0], [1.265, 8.12, 7.024], [-1.272, 8.126, 7.019], [3.835, 4.502, 7.013], [0.014, 3.593, 7.05], [-1.273, 4.497, 7.06], [1.285, 4.501, 7.063], [0.018, 2.646, 8.258], [1.281, 1.841, 8.239], [-1.244, 1.825, 8.263], [-1.284, 9.061, 8.269], [1.261, 9.039, 8.278], [2.562, 6.299, 8.293], [-2.571, 6.291, 8.298], [2.571, 2.713, 8.308], [0.001, 9.935, 8.333], [-0.012, 6.255, 8.37], [-1.285, 5.367, 8.384], [1.295, 5.372, 8.398], [-2.565, 7.386, 9.289], [-2.599, 3.764, 9.331], [-0.034, 7.37, 9.329], [0.043, 0.195, 9.365], [2.618, 3.749, 9.48], [-1.298, 8.073, 9.542], [1.213, 8.066, 9.562], [-3.794, 8.111, 9.585], [3.918, 4.522, 9.621], [-1.462, 4.546, 9.702], [1.453, 4.6, 9.72], [0.055, 3.053, 10.56], [-2.905, 5.028, 11.619], [-1.985, 8.659, 11.697], [2.525, 4.934, 11.812], [-0.234, 6.463, 12.625], [-4.697, 7.157, 12.586], [-2.246, 3.69, 14.214], [2.375, 2.848, 14.191], [0.098, 8.662, 14.659], [-2.45, 6.821, 14.627], [0.676, 5.048, 15.053], [-0.476, 1.482, 14.887], [-0.594, 6.897, 17.022], [-4.354, 6.883, 16.986], [-2.399, 4.049, 17.031], [2.572, 2.466, 16.967], [0.777, 5.144, 18.955], [-0.474, 1.544, 18.892]]}, "structure_relaxed_in_r2scan": {"lattice_angstrom": [[5.11, 3.613, 0.0], [-5.11, 7.227, 0.0], [-1.139, 3.644, 32.9]], "species": ["Y", "Y", "Ge", "Ge", "Ge", "Ge", "Y", "Y", "Y", "Y", "N", "B", "N", "N", "N", "N", "N", "N", "B", "B", "B", "B", "B", "N", "N", "N", "N", "B", "B", "B", "N", "N", "B", "B", "B", "B", "N", "N", "N", "N", "N", "N", "B", "B", "B", "B", "B", "N", "N", "N", "N", "B", "N", "B", "N", "B", "B", "B", "B", "N", "N", "N", "N", "N", "N", "B", "B", "B", "B", "B", "B", "N", "N", "N", "N", "N", "N", "B", "B", "B", "B", "B", "B", "N", "N", "N", "N", "N", "N", "B", "B", "B", "B", "B", "B", "N", "N", "N", "N", "N", "N", "B", "B", "B", "B", "B", "B", "N", "N", "N", "N", "N", "N", "B", "B", "B", "B", "B", "B", "N", "N", "N", "N", "N", "N", "B", "B", "B", "B", "B", "B", "B", "N", "B", "N", "B", "N", "N", "B", "B", "N", "B", "N", "B", "B", "N", "B", "N", "N", "N", "N", "B", "N", "B", "B", "B", "B", "B", "N", "B", "B", "N", "N", "N", "B", "N", "N", "N", "B", "B", "B", "B", "N", "N", "N", "N", "N", "B", "B", "B", "B", "B", "B", "B", "N", "N", "N", "N", "N", "N", "Y", "Y", "Y", "Y", "Ge", "Ge", "Ge", "Ge", "Y", "Y", "Y", "Y", "Ge", "Ge", "Y", "Y", "Y", "Y"], "cartesian_positions_angstrom": [[1.116, 5.056, -13.704], [-1.312, 3.052, -13.481], [-1.641, 6.365, -13.238], [3.964, 3.674, -13.045], [1.462, 7.141, -11.576], [0.906, 2.969, -11.596], [-0.937, 8.536, -10.566], [-4.039, 7.476, -10.781], [-1.196, 5.061, -10.628], [2.804, 4.869, -10.435], [-2.217, 6.776, -9.837], [-2.492, 7.321, -8.455], [3.759, 4.499, -8.275], [1.275, 4.445, -8.307], [-1.266, 4.405, -8.316], [-1.214, 8.164, -8.237], [-3.846, 8.111, -8.358], [1.287, 8.073, -8.268], [0.005, 3.73, -8.076], [-0.036, 0.067, -8.35], [0.02, 7.429, -8.034], [-2.574, 3.772, -8.065], [2.535, 3.77, -7.988], [-2.542, 6.314, -7.076], [-0.004, 6.297, -7.051], [-0.004, 2.671, -7.046], [2.54, 6.308, -7.028], [1.276, 1.756, -7.112], [-3.825, 5.473, -7.072], [-1.245, 9.06, -7.035], [0.006, 9.955, -7.048], [2.551, 2.679, -7.022], [-1.298, 5.445, -7.05], [1.268, 5.43, -7.034], [-1.294, 1.802, -7.037], [-2.548, 7.225, -5.785], [1.27, 4.513, -5.741], [-1.279, 4.515, -5.751], [-1.27, 8.135, -5.736], [1.284, 0.895, -5.768], [3.828, 4.514, -5.741], [1.277, 8.139, -5.734], [-0.005, 3.608, -5.728], [0.013, 0.001, -5.766], [-0.0, 7.248, -5.714], [2.554, 3.608, -5.712], [-2.566, 3.63, -5.716], [0.0, 2.704, -4.473], [-2.551, 6.326, -4.48], [-0.001, 6.321, -4.47], [2.553, 2.703, -4.465], [1.28, 1.792, -4.486], [0.003, 9.938, -4.471], [-1.271, 9.031, -4.469], [2.553, 6.32, -4.468], [-1.284, 5.423, -4.471], [-1.276, 1.8, -4.471], [-3.83, 5.428, -4.47], [1.274, 5.42, -4.465], [1.278, 8.13, -3.194], [1.278, 0.903, -3.194], [3.832, 4.517, -3.194], [-1.278, 4.517, -3.194], [-1.278, 8.13, -3.194], [1.278, 4.517, -3.194], [-2.555, 7.227, -3.194], [2.555, 3.613, -3.194], [0.0, 3.613, -3.194], [0.0, 7.227, -3.194], [-5.11, 7.227, -3.194], [-2.555, 3.613, -3.194], [-2.555, 6.323, -1.916], [2.555, 2.71, -1.916], [0.0, 2.71, -1.916], [0.0, 6.323, -1.916], [0.0, 9.936, -1.916], [2.555, 6.323, -1.916], [-1.278, 9.033, -1.916], [-1.278, 1.807, -1.916], [1.278, 5.42, -1.916], [-3.832, 5.42, -1.916], [1.278, 1.807, -1.916], [-1.278, 5.42, -1.916], [-1.278, 8.13, -0.639], [3.832, 4.517, -0.639], [1.278, 4.517, -0.639], [1.278, 8.13, -0.639], [1.278, 0.903, -0.639], [-1.278, 4.517, -0.639], [-5.11, 7.227, -0.639], [0.0, 3.613, -0.639], [-2.555, 3.613, -0.639], [-2.555, 7.227, -0.639], [2.555, 3.613, -0.639], [0.0, 7.227, -0.639], [0.0, 9.936, 0.639], [0.0, 2.71, 0.639], [2.555, 6.323, 0.639], [-2.555, 6.323, 0.639], [2.555, 2.71, 0.639], [0.0, 6.323, 0.639], [1.278, 1.807, 0.639], [1.278, 5.42, 0.639], [-1.278, 5.42, 0.639], [-1.278, 9.033, 0.639], [-1.278, 1.807, 0.639], [-3.832, 5.42, 0.639], [1.278, 0.903, 1.916], [1.278, 4.517, 1.916], [-1.278, 4.517, 1.916], [-1.278, 8.13, 1.916], [3.832, 4.517, 1.916], [1.278, 8.13, 1.916], [2.555, 3.613, 1.916], [-2.555, 3.613, 1.916], [0.0, 7.227, 1.916], [-5.11, 7.227, 1.916], [0.0, 3.613, 1.916], [-2.555, 7.227, 1.916], [2.555, 2.71, 3.194], [2.555, 6.323, 3.194], [0.0, 6.323, 3.194], [0.0, 9.936, 3.194], [0.0, 2.71, 3.194], [-2.555, 6.323, 3.194], [-1.278, 1.807, 3.194], [-1.278, 5.42, 3.194], [-3.832, 5.42, 3.194], [1.278, 1.807, 3.194], [1.278, 5.42, 3.194], [-1.278, 9.033, 3.194], [-0.002, 0.005, 4.464], [-1.277, 8.128, 4.466], [-2.554, 7.225, 4.463], [1.28, 0.901, 4.461], [0.0, 7.223, 4.472], [1.276, 8.128, 4.467], [3.831, 4.517, 4.465], [2.551, 3.617, 4.472], [-2.554, 3.611, 4.47], [-1.277, 4.516, 4.474], [0.001, 3.61, 4.477], [1.274, 4.519, 4.476], [1.277, 1.816, 5.73], [-1.28, 9.038, 5.737], [-2.552, 6.314, 5.741], [-3.838, 5.416, 5.74], [0.0, 9.936, 5.743], [2.553, 6.321, 5.74], [2.555, 2.711, 5.742], [0.002, 2.712, 5.741], [-1.272, 1.81, 5.745], [-0.004, 6.315, 5.76], [-1.273, 5.406, 5.767], [1.277, 5.41, 5.774], [-2.557, 7.235, 6.974], [-0.004, 0.024, 6.996], [-2.55, 3.614, 6.995], [1.292, 0.9, 6.995], [-0.01, 7.218, 7.018], [2.557, 3.629, 7.032], [1.26, 8.133, 7.018], [-1.277, 8.136, 7.013], [3.833, 4.516, 7.012], [0.015, 3.607, 7.066], [-1.28, 4.508, 7.053], [1.284, 4.516, 7.055], [0.024, 2.664, 8.253], [1.285, 1.861, 8.254], [-1.239, 1.837, 8.302], [-1.295, 9.084, 8.296], [1.248, 9.054, 8.297], [2.562, 6.33, 8.275], [-2.577, 6.306, 8.296], [2.567, 2.732, 8.315], [-0.006, 9.953, 8.335], [-0.021, 6.271, 8.37], [-1.286, 5.371, 8.394], [1.297, 5.398, 8.407], [-2.569, 7.407, 9.266], [-2.616, 3.791, 9.286], [-0.049, 7.341, 9.398], [0.032, 0.192, 9.431], [2.601, 3.702, 9.628], [-1.305, 8.081, 9.514], [1.2, 8.071, 9.533], [-3.789, 8.111, 9.585], [3.917, 4.567, 9.607], [-1.502, 4.545, 9.715], [1.452, 4.651, 9.684], [0.144, 3.13, 10.536], [-2.991, 5.118, 11.579], [-1.959, 8.779, 11.622], [2.575, 4.968, 11.811], [-0.202, 6.52, 12.51], [-4.779, 7.219, 12.557], [-2.218, 3.722, 14.024], [2.38, 2.799, 14.105], [0.082, 8.653, 14.683], [-2.482, 6.863, 14.465], [0.669, 5.012, 14.941], [-0.586, 1.455, 14.981], [-0.695, 6.87, 16.918], [-4.277, 6.822, 16.932], [-2.351, 4.046, 16.923], [2.502, 2.397, 16.888], [0.8, 5.084, 18.781], [-0.522, 1.48, 18.88]]}}], "notes_on_the_results": {"notes": ["the search could add or remove atoms at the chemical potentials given, as if from a reservoir, and the interface energy includes what that gained; had the two crystals been their only source, with pure elements left over, the same cells would give 2.94 J/m², or less if those elements reacted in turn"]}, "run_times": ["structure search with the learned potential PET-MAD (208 atoms): 1,369 s on 16 vCPUs (AMD EPYC).", "r²SCAN relaxation in our DFT code (208 atoms): 814 s on 16 vCPUs (Intel Xeon).", "r²SCAN single point in our DFT code (208 atoms): 765 s on 16 vCPUs (Intel Xeon)."]}